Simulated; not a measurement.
{"film": "amorphous InGaZnO₄", "defect": "an oxygen vacancy", "method": "Plane-wave PAW DFT in VASP 6.6.1, with the potentials In_d, Ga_d_GW, Zn, O and H, at 450 eV, in a periodic amorphous cell of about 72 metal atoms, made self-consistent at the one k-point (¼, ¼, ¼). Each run begins with a rough one in PBEsol, which in a charged cell gives a BRMIX warning, as it starts from neutral atoms. Every run is a single point at a structure that r²SCAN relaxed in our DFT code, in a cell that a learned potential had quenched. A defect's structure is a minimum from a search about one site. It needn't be the lowest there, nor its charge the stable one. The cell has one defect for about 100 O, and a uniform background cancels any charge. Its O are matched to the perfect film's by the least movement, which also names any vacant site, and a distance from the defect is from the nearest of that site and its H. r²SCAN and LAK are meta-GGAs, and HSE06 is a screened hybrid. A hyperfine coupling, as ESR or ENDOR sees it, is between the cell's one unpaired electron and a nucleus, with the atoms at rest, scalar relativity and no spin–orbit coupling. It has an isotropic (Fermi contact) part and a dipolar one, and its principal values include both. The core's polarisation is included for O, and left out for the metals. The nuclear g-factors are 5.586 for ¹H, −0.758 for ¹⁷O, 1.231 for ¹¹⁵In, 1.344 for ⁶⁹Ga and 0.350 for ⁶⁷Zn, from PySCF's table. An atom's spin is that within its own sphere, so the atoms' spins add up to less than one, and H's small sphere holds only about 37% of a neutral H atom's. The spread is the share of the atoms over which the spin lies, by the participation ratio of their spins' sizes. The pattern's standard deviation is that in field of all the ESR lines together, resolved splittings included, from the couplings of all the cell's In, Ga and H, taken as those isotopes, over all directions, at a g of 2 and in a much greater field. It isn't one line's width, and where one nucleus gives most of it, ESR may see separate lines. In, Ga and Zn count as bonded to O within 2.65, 2.35 and 2.5 Å, and to H within 2.45, 2.2 and 2.25, and H to O within 1.3.", "film's_making": "The film is modelled by 8 cubic, periodic and stoichiometric cells of 168 atoms, with no surface and no hydrogen of their own. A learned potential cooled each from a melt, at 10 K/ps from 1,900 to 700 K, at no pressure. r²SCAN relaxed the cells to zero pressure, though a cube keeps a shear stress of about 1 GPa, and aged them: it put a vacancy (neutral, and +2) or a proton at each O, or a hydride beside each metal atom, relaxed, undid that and relaxed again, and kept any form that was over 0.04 eV lower with no O–O or metal–metal bond. A wider search can still find lower ones. A sputtered or ALD film isn't made so, and its structure may differ.", "known_errors": "Such a form is almost never the stable one, and many sites have none. Of about 2,100, 99% lay over the mean of the two neighbouring charges in HSE06, and a neutral H atom by 1.7 to 3.2 eV. In eight small radicals in r²SCAN, each element's largest principal values were on average within 3% of those of PySCF with all electrons. In another, whose spin lies in a p orbital of O, r²SCAN's isotropic part there was 50% too large, and HSE06's 4%. At a Zn with spin in its d shell, the core's term that is left out can exceed the isotropic coupling. In six defects' cells in r²SCAN, four k-points moved the largest isotropic coupling by at most 3%, though in three the gap closed, so a larger cell, which wasn't tried, might not hold the electron so. LAK's and HSE06's values are at r²SCAN's structure, and would differ at their own. No second code has repeated a film.", "lab_check": "Against the largest principal values at ten nuclei, of interstitial Zn in ZnSe, H in CaF₂, muonium in MgO and the radicals ZnH, GaO and InO, HSE06's median miss was 5%, with eight within 30%, which passes our bars of 15% and three quarters. r²SCAN's was 5%, and LAK's 6%. But the only Ga and In among them, in GaO and InO, were 46 and 68% too small in HSE06, 30 and 44% in r²SCAN, and 10 and 12% in LAK. We found no measured coupling of a vacancy, or in a film.", "series": "Hyperfine couplings: oxygen vacancies in amorphous InGaZnO₄", "cell": {"name": "cell 1, site 162", "atoms_with_no_defect": "In24 Ga24 Zn24 O96", "side_Å": 12.93, "film's_density_g/cm³": 5.84}, "charge": "+1", "metals_about_the_vacant_site_in_the_perfect_film": "In2Zn", "atoms_within_4_Å_of_the_defect_or_described_below,_by_their_numbers_in_this_cell,_xyz_in_Å": "the vacant site: 0.00 0.00 0.00; In 9: 0.67 -1.18 -1.27; In 1: -0.68 1.41 -1.10; O 121: -1.88 1.18 0.60; O 116: -0.16 -2.66 -0.11; O 147: 0.46 2.67 0.21; Zn 52: -1.90 0.13 2.18; O 134: 1.99 0.16 -2.43; O 107: -1.45 -1.77 2.39; O 161: 2.48 -2.21 -0.66; Zn 63: -0.79 2.86 1.65; O 79: -2.50 1.14 -2.20; Ga 24: -1.35 -3.15 1.17; O 126: -0.90 1.47 3.28; O 152: 0.35 -1.93 -3.17; O 104: 0.12 2.84 -2.42; O 139: 1.06 -0.63 3.62; Zn 55: 1.42 -3.62 0.49; O 93: -2.73 -1.80 -2.18; Zn 56: -3.52 1.74 -0.24; Ga 27: 3.82 -0.19 -2.23; In 19: -3.01 2.94 -3.30", "about_this_form": ["The perfect film here is a lower form of the cell, to which the search for this defect led."], "electrons": "one more than O²⁻, OH⁻, H⁻ and H₂ need", "energy_over_the_mean_of_the_two_neighbouring_charges'_forms_in_HSE06_in_dft,_which_is_positive_if_this_form_is_never_the_stable_one_eV": 0.4, "spin's_spread": {"r²SCAN": 0.048, "LAK": 0.046, "HSE06": 0.042}, "atom_with_the_most_spin_in_its_sphere": {"r²SCAN": "In 9", "LAK": "In 9", "HSE06": "In 9"}, "nuclei,_which_are_any_H_and_the_atoms_with_the_most_spin_or_contact_density": [{"nucleus": "¹¹⁵In of atom 9", "neighbours": "O at 2.06, 2.07, 2.17 and 2.21 Å; nearest metal In at 2.93 Å", "from_the_defect_Å": 1.86, "in_the_perfect_film": "O at 1.98, 2.05, 2.09, 2.15 and 2.27 Å; nearest metal Zn at 3.04 Å", "moved_from_there_Å": 0.22, "spin_in_s,_p_and_d": {"r²SCAN": "0.074 0.077 0.015", "LAK": "0.079 0.086 0.012", "HSE06": "0.087 0.080 0.016"}, "isotropic_coupling_MHz": {"r²SCAN": 2223, "LAK": 2216, "HSE06": 2381}, "principal_values_MHz": {"r²SCAN": [2136, 2143, 2390], "LAK": [2125, 2129, 2395], "HSE06": [2289, 2293, 2563]}}, {"nucleus": "¹¹⁵In of atom 1", "neighbours": "O at 2.10, 2.11, 2.14 and 2.14 Å; nearest metal In at 2.93 Å", "from_the_defect_Å": 1.91, "in_the_perfect_film": "O at 2.06, 2.09, 2.12, 2.13 and 2.14 Å; nearest metal Zn at 2.98 Å", "moved_from_there_Å": 0.27, "spin_in_s,_p_and_d": {"r²SCAN": "0.037 0.075 0.014", "LAK": "0.038 0.083 0.013", "HSE06": "0.046 0.078 0.015"}, "isotropic_coupling_MHz": {"r²SCAN": 1067, "LAK": 1082, "HSE06": 1199}, "principal_values_MHz": {"r²SCAN": [981, 983, 1236], "LAK": [991, 994, 1263], "HSE06": [1106, 1109, 1382]}}, {"nucleus": "¹⁷O of atom 134", "neighbours_(and_how_many_O_each_metal_has)": "Ga at 1.88 Å (4 O), Zn at 2.09 Å (5 O), In at 2.21 Å (4 O), In at 2.36 Å (5 O)", "from_the_defect_Å": 3.15, "in_the_perfect_film": "Ga at 1.86 Å (4 O), Zn at 2.13 Å (5 O), In at 2.26 Å (5 O), In at 2.27 Å (5 O)", "moved_from_there_Å": 0.08, "spin_in_s,_p_and_d": {"r²SCAN": "0.009 0.090 0.000", "LAK": "0.009 0.091 0.000", "HSE06": "0.009 0.089 0.000"}, "isotropic_coupling_MHz": {"r²SCAN": -76, "LAK": -80, "HSE06": -78}, "principal_values_MHz": {"r²SCAN": [-59, -59, -110], "LAK": [-64, -64, -112], "HSE06": [-61, -61, -113]}}, {"nucleus": "¹⁷O of atom 116", "neighbours_(and_how_many_O_each_metal_has)": "Ga at 1.81 Å (4 O), Zn at 1.95 Å (4 O), In at 2.06 Å (4 O)", "from_the_defect_Å": 2.67, "in_the_perfect_film": "Ga at 1.80 Å (4 O), Zn at 1.93 Å (4 O), In at 2.09 Å (5 O)", "moved_from_there_Å": 0.36, "spin_in_s,_p_and_d": {"r²SCAN": "0.005 0.068 0.000", "LAK": "0.005 0.071 0.000", "HSE06": "0.005 0.064 0.000"}, "isotropic_coupling_MHz": {"r²SCAN": -41.9, "LAK": -44.5, "HSE06": -41.2}, "principal_values_MHz": {"r²SCAN": [-28.7, -28.8, -68.3], "LAK": [-31.6, -31.9, -70.1], "HSE06": [-28.5, -28.6, -66.4]}}, {"nucleus": "⁶⁹Ga of atom 27", "neighbours": "O at 1.83, 1.87, 1.88 and 1.88 Å; nearest metal Ga at 2.92 Å", "from_the_defect_Å": 4.43, "in_the_perfect_film": "O at 1.84, 1.86, 1.87 and 1.88 Å; nearest metal Ga at 2.93 Å", "moved_from_there_Å": 0.06, "spin_in_s,_p_and_d": {"r²SCAN": "0.001 0.002 0.002", "LAK": "0.001 0.002 0.002", "HSE06": "0.001 0.002 0.001"}, "isotropic_coupling_MHz": {"r²SCAN": 23.2, "LAK": 20.3, "HSE06": 20.0}, "principal_values_MHz": {"r²SCAN": [20.4, 21.0, 28.3], "LAK": [17.4, 18.0, 25.5], "HSE06": [17.3, 17.6, 25.1]}}, {"nucleus": "¹¹⁵In of atom 19", "neighbours": "O at 2.16, 2.17, 2.19, 2.20, 2.29 and 2.33 Å; nearest metal Zn at 3.04 Å", "from_the_defect_Å": 5.35, "in_the_perfect_film": "O at 2.11, 2.16, 2.17, 2.18, 2.28 and 2.43 Å; nearest metal Zn at 3.04 Å", "moved_from_there_Å": 0.03, "spin_in_s,_p_and_d": {"r²SCAN": "0.001 0.000 0.000", "LAK": "0.001 0.000 0.000", "HSE06": "0.001 0.000 0.000"}, "isotropic_coupling_MHz": {"r²SCAN": 18.4, "LAK": 14.0, "HSE06": 14.2}, "principal_values_MHz": {"r²SCAN": [17.4, 17.6, 20.2], "LAK": [13.0, 13.2, 16.0], "HSE06": [13.3, 13.3, 16.0]}}], "ESR_pattern's_standard_deviation_mT": {"whole": {"r²SCAN": 253.6, "LAK": 253.8, "HSE06": 274.2}, "without_the_nucleus_that_adds_most": {"r²SCAN": 110.2, "LAK": 111.9, "HSE06": 123.8}}, "run_times": ["r²SCAN single point with spin, and hyperfine couplings, in VASP (167 atoms): 2,349 s on 16 vCPUs (AMD EPYC).", "LAK single point with spin, and hyperfine couplings, in VASP (167 atoms): 1,752 s on 16 vCPUs (Intel Xeon).", "HSE06 single point with spin, and hyperfine couplings, in VASP (167 atoms): 4,323 s on 32 vCPUs (AMD EPYC)."]}